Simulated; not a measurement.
{"formula": "InGa2MoO6", "space_group": "C2/c", "property": "altermagnetism and spin splitting", "method": {"name": "r²SCAN+U (U = 2.7 eV on Mo)", "program": "dft", "known_error": "Its classing of a given order agreed with a second analysis for all 137 antiferromagnets in our tests, so it is as sure as the calculated order and structure."}, "notes": ["These values belong to the calculated collinear order, which may well not be the real one, and another order would have others.", "The remaining notes are on the crystal's structure and ground state.", "The gap in r²SCAN+U may be too narrow, but a U on Mo or W can also open a gap in a crystal that is really a metal.", "r²SCAN+U can choose the wrong magnetic order, or give one to a crystal that really has none."], "structure": {"cell": {"a": 9.703, "b": 9.253, "c": 5.492, "beta": 99.87}, "sites": [["In", "4e", 0, 0.0945, 0.25], ["Ga", "8f", 0.1888, 0.4103, 0.3001], ["Mo", "4e", 0, 0.7248, 0.25], ["O", "8f", 0.1147, 0.093, 0.6302], ["O", "8f", 0.1163, 0.258, 0.1121], ["O", "8f", 0.1373, 0.4258, 0.6109]], "relaxed_in": "r²SCAN+U (U = 2.7 eV on Mo)", "starting_structure": "a calculated one from the Alexandria database"}, "values": {"is_altermagnet": false, "largest_spin_moment_within_a_sphere_μB": 1.78}, "ground_state": {"method": "r²SCAN+U", "program": "dft", "energy_above_hull_meV_per_atom": 17, "magnetic_order": "antiferromagnetic"}, "notes_on_the_results": {"notes": ["In the calculated order, spins are opposed in all of the Mo–Mo pairs at 4.98 Å and in all at 5.17 Å. The real crystal's pattern can be another.", "It isn't an altermagnet, since an inversion takes one spin's atoms to the other's, which makes the two spins' bands the same at every k-point. None of the orders that were searched is one."]}}